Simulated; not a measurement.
{"material": "amorphous Ti₅₂Ga₄₈ oxide", "nominal_atomic_percent": {"Ga": 17.39, "O": 63.77, "Ti": 18.84}, "how_its_cells_were_made": "The learned potential PET-MAD-S 1.6 cooled 6 melts of about 101 atoms (starting temperature 3000 to 3500 K) at 65 to 76 K/ps, with its pressure corrected to DFT's, to 45% of their starting temperature, and then to 300 K in a few ps. VASP, in r²SCAN+rVV10 without spin, then relaxed each glass's atoms and volume at 0 K. Springs kept the hot anions from pairing. So fast a quench leaves more disorder than a real glass has, and the composition may really crystallise or unmix.", "cell": "Number 4 of 6. One cell's values scatter about the glass's.", "atoms_in_the_cell": {"Ga": 18, "O": 65, "Ti": 19}, "structure": {"method": "A learned potential's quench, last relaxed in r²SCAN+rVV10 by our DFT code.", "cubic_cell_side_angstrom": 10.491, "positions_angstrom": {"Ga": [[4.7, 1.31, 5.3], [0.18, 1.58, 2.64], [5.21, 3.89, 7.22], [7.94, 4.07, 8.9], [6.85, 1.34, 7.86], [4.57, 3.47, 2.8], [0.25, 8.93, 0.79], [1.19, 6.69, 7.59], [1.11, 9.67, 8.45], [3.27, 8.65, 5.98], [5.1, 0.76, 1.91], [0.23, 4.39, 5.92], [8.87, 7.4, 8.67], [0.68, 7.72, 3.81], [3.84, 0.44, 8.2], [9.67, 1.81, 7.33], [6.59, 8.92, 7.03], [2.51, 9.91, 3.31]], "O": [[0.95, 9.02, 2.47], [5.13, 8.13, 6.01], [2.0, 8.72, 4.68], [10.2, 3.36, 2.65], [1.6, 1.05, 3.7], [7.78, 7.96, 10.02], [1.72, 9.23, 10.17], [1.34, 5.32, 1.07], [1.58, 6.11, 3.71], [8.4, 8.75, 2.19], [4.44, 9.87, 9.61], [6.41, 10.35, 3.0], [9.18, 0.6, 3.37], [10.07, 7.25, 0.48], [4.67, 5.21, 0.86], [9.27, 3.42, 5.44], [4.91, 7.61, 3.52], [7.4, 3.31, 3.33], [7.14, 9.86, 5.44], [5.06, 5.61, 6.29], [8.59, 1.85, 1.14], [2.63, 9.7, 7.41], [7.1, 3.93, 0.08], [3.42, 7.09, 9.45], [8.07, 1.41, 6.37], [3.63, 10.05, 1.8], [7.49, 5.41, 5.08], [3.23, 3.89, 10.03], [3.0, 1.53, 6.03], [1.39, 5.45, 8.98], [0.8, 1.25, 0.96], [1.42, 3.64, 4.75], [5.25, 0.5, 6.99], [9.1, 5.54, 8.92], [9.39, 10.15, 0.38], [10.47, 0.61, 8.62], [9.63, 8.73, 5.03], [9.12, 5.11, 1.22], [9.52, 6.72, 3.5], [4.62, 1.78, 3.49], [5.67, 2.87, 5.66], [7.19, 10.08, 8.42], [7.19, 4.01, 7.24], [2.84, 7.02, 6.91], [7.13, 7.65, 4.47], [5.14, 5.09, 3.46], [5.56, 2.5, 8.72], [3.32, 3.85, 7.34], [3.18, 7.19, 1.41], [2.59, 1.59, 8.83], [6.95, 6.4, 1.92], [5.71, 7.92, 8.42], [8.05, 7.63, 7.0], [10.48, 0.75, 5.9], [4.17, 10.01, 4.62], [10.44, 6.13, 6.26], [0.64, 3.05, 7.21], [5.23, 5.15, 8.77], [8.48, 2.24, 8.79], [5.36, 8.14, 0.71], [5.1, 2.52, 1.19], [10.49, 3.36, 10.01], [6.55, 0.11, 0.62], [2.8, 3.72, 2.5], [0.12, 8.09, 8.21]], "Ti": [[8.64, 7.03, 5.26], [8.67, 6.96, 1.8], [9.99, 1.46, 10.27], [2.92, 5.69, 0.12], [5.15, 6.69, 1.88], [8.08, 10.44, 1.75], [8.94, 10.44, 5.09], [5.74, 6.24, 4.76], [2.2, 3.31, 8.55], [10.44, 5.13, 10.32], [6.39, 9.11, 9.92], [1.34, 4.55, 2.92], [8.32, 3.54, 1.83], [1.47, 1.89, 5.38], [5.83, 9.13, 4.21], [4.55, 6.65, 7.93], [7.51, 3.55, 5.32], [5.24, 3.66, 10.21], [3.49, 8.72, 0.31]]}}, "density": {"method": "The volume that VASP's r²SCAN+rVV10 gave after the learned potential's quench.", "known_error": "It was 4% from the measured density (root mean square) in 45 oxide glasses and dense films.", "g_per_cm3": 4.61}, "thermal_conductivity": {"method": "Calculated by the harmonic theory of Allen and Feldman, in r²SCAN+rVV10 without spin, by our plane-wave PAW DFT code. That relaxed the cell's atoms again at its volume, to 0.003 eV/Å, and found its force constants by perturbation theory, at 500 eV and Γ. They were interpolated to 4×4×4 wavevectors, with the long-ranged forces of the Born charges. A mode's diffusivity sums its couplings to the others by the heat flux, and we gave that sum's delta function a Gaussian's standard deviation of 1.2 meV, which is four spacings of the lower half of the modes. The modes have Bose–Einstein statistics, and the structure is frozen at every temperature. Anharmonicity, the long free paths of sound waves, any electrons' heat and a film's interfaces are left out.", "known_error": "It usually reads low, and it failed its check on films. For about 55 bulk oxide glasses at room temperature, it gave a median 0.8 of the measured value, and 0.65 to 1.1 for eight in ten. About a quarter of those were measured as diffusivities, which we multiplied by our own heat capacities. For 19 oxide and nitride films the median was 0.8 too, but that range was 0.5 to 1.6, and it predicted the changes between one laboratory's films no better than assuming none. In–Zn and In–Ga–Zn oxides read 0.45 to 0.75, and no oxide of Hf or Zr could be checked. Other temperatures are nearly unchecked, and the cold values can be much lower still, as Si₃N₄'s was at 100 K.", "at_300_k_w_per_m_k": 1.08, "along_x_y_and_z_at_300_k_w_per_m_k": [1.03, 1.08, 1.13], "by_temperature_w_per_m_k": {"100 K": 0.507, "150 K": 0.729, "200 K": 0.887, "250 K": 1.0, "300 K": 1.08, "400 K": 1.18, "500 K": 1.24, "600 K": 1.28}}, "dielectric_response": {"method": "Perturbation theory in r²SCAN+rVV10 by our DFT code, on a shifted 2×2×2 mesh, with the ions' part from the harmonic modes at Γ. One soft mode can dominate that part in a cell.", "known_error": "These weren't themselves checked against measurements. In 356 oxide cells both constants were a median 2% above those of a method in VASP, whose static constant erred by about 25% against measured oxides. That one was 1.6 to 1.8 times too high for five of nine films with much La or Zr, and only 0.4 to 0.6 of the four highest measured constants, those of Nb₂O₅, SrTa₂O₆, LaLuO₃ and a bismuth borate.", "electronic_dielectric_constant": 4.66, "static_dielectric_constant": 25.1, "mean_born_charges_e": {"Ga": 3.3, "O": -2.37, "Ti": 4.99}}, "run_times": ["r²SCAN+rVV10 relaxation, perturbation theory with a field and Allen–Feldman sums in our DFT code (102 atoms): 584 s on 16 vCPUs (AMD EPYC)."]}